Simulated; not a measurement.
{"formula": "CdGaPS", "space_group": "R3m", "property": "band gap", "method": {"name": "HSE06, without phonons or spin–orbit coupling, but for the values that name the coupling", "program": "dft", "known_error": "In our tests on 150 semiconductors to which it gave 1 to 4 eV, HSE06 missed the measured gap by 0.3 eV on average, and was up to about 1 eV too narrow in ionic ones."}, "structure": {"cell": {"a": 3.949, "c": 19.997}, "sites": [["Cd", "3a", 0, 0, 0], ["Ga", "3a", 0, 0, 0.4949], ["P", "3a", 0, 0, 0.1261], ["S", "3a", 0, 0, 0.6112]], "relaxed_in": "r²SCAN", "starting_structure": "a calculated one, made by putting other elements into a structure from the Materials Project or the Crystallography Open Database and relaxing it with the learned potential PET-OMat"}, "values": {"band_gap_eV": 2.13, "gap_type": "direct", "valence_top_at": "Γ", "conduction_bottom_at": "Γ", "least_direct_gap_eV": 2.13, "band_gap_with_spin_orbit_eV": 2.11}, "ground_state": {"method": "r²SCAN", "program": "dft", "energy_above_hull_meV_per_atom": 39, "band_gap_eV": 1.68, "magnetic_order": "none"}, "notes_on_the_results": {"notes": ["The gap with spin–orbit coupling is HSE06's, less the 0.02 eV that the coupling takes from the gap in r²SCAN on this structure."]}, "run_times": {"this_property": ["HSE06 single point with band energies (4 atoms, 108 k-points, bands at 1 k-point): 11 s on 16 vCPUs (Intel Xeon).", "r²SCAN+SOC single point with band energies (4 atoms, 108 k-points, with a search for the band edges over many further k-points): 8 s on 16 vCPUs (AMD EPYC).", "Together these used 5.1 vCPU-minutes.", "Of these, the runs added for a study of the band edges with spin–orbit coupling (methods run: r²SCAN+SOC) used 2.1 vCPU-minutes.", "A calculation may also rest on runs that weren't added for it."]}}